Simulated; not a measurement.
{"formula": "EuGa2Se4", "space_group": "Cccm", "property": "refractive index and optical absorption", "method": {"name": "r²SCAN+rVV10 by independent particles, moved to HSE06's gap, without excitons, local fields, phonons or spin–orbit coupling", "program": "dft"}, "notes": ["The remaining notes are on the crystal's structure and ground state.", "A real form can lie above another if it is made at high pressure or temperature. DFT can also misrank two forms, as r²SCAN puts rutile above anatase, and hcp Co above bcc.", "r²SCAN can make the volume of a compound of divalent Eu 5% too small.", "r²SCAN puts europium's filled 4f states too high, so the real gap may be much wider than r²SCAN's.", "r²SCAN+rVV10 can choose the wrong magnetic order, or give one to a crystal that really has none."], "caution": "Some of these results are doubtful; see the notes after them.", "structure": {"cell": {"a": 6.267, "b": 10.717, "c": 10.775}, "sites": [["Eu", "4a", 0, 0, 0.25], ["Ga", "8l", 0.0014, 0.2615, 0], ["Se", "8k", 0.25, 0.25, 0.1717], ["Se", "8l", 0.2337, 0.9213, 0]], "relaxed_in": "r²SCAN+rVV10", "starting_structure": "a calculated one from the Materials Project"}, "values": {"refractive_index_at_589_nm": null, "onset_of_direct_absorption_at_1_per_μm_eV": null}, "ground_state": {"method": "r²SCAN+rVV10", "program": "dft", "energy_above_hull_meV_per_atom": 7, "magnetic_order": "antiferromagnetic", "kind_of_order_is_decided_in_this_method": false}, "notes_on_the_results": {"notes": ["The unshifted direct gap is under 0.15 eV. The dipoles grow as one over that gap, and a shift doesn't shrink them, so the absorption near the edge can be far too high. So none of the figures in these notes is given as a value.", "Optical spectrum by independent particles, in the DFT code with r²SCAN+rVV10, without excitons, local fields, phonons or spin–orbit coupling. Every transition is moved up by 1.80 eV, which makes the least direct gap 1.89 eV, as in HSE06. That is also its band gap.", "The transition across r²SCAN+rVV10's least direct gap is forbidden or nearly so: its Kane energy 2|p|²/m is under 0.01 eV. The first one at that point whose mean Kane energy is 1 eV or more lies 3.05 eV higher.", "Averaged over polarisations, absorption reaches 1 per μm (10⁴ cm⁻¹) at 1.96 eV, which is 0.07 eV above the band gap of 1.89 eV, and 10 per μm at 2.57 eV. At 589 nm (2.10 eV) it is 1.5 per μm.", "The polarisations' onsets lie close together: their spread, from where one reaches 1 per μm to where all do, is 0.01 eV.", "Up to 9 eV, the mean ε₂ has peaks of 1.9 at 2.7 eV, 8.6 at 6.1 eV and 11 at 7.7 eV.", "With the ions held, the mean permittivity is 5.83 in the static limit, for a long-wave index of 2.41 and a birefringence of 0.173. At 589 nm the mean refractive index is 2.60 (2.74 along a, 2.52 along b and 2.53 along c), with a birefringence of 0.223. That photon's energy lies above the direct gap, so the index there is the real part of a complex one, and can change fast with the wavelength. The mean index rises by 0.2039 from 656 to 486 nm, for an Abbe number of 7.8, which doesn't count, since the crystal absorbs at or near those wavelengths.", "Sunlight (AM1.5G) offers 17.2 mA/cm² above the band gap of 1.89 eV, of which a film 500 nm thick on a mirror, with no reflection at its front, absorbs 14.4. With only the radiative loss of a perfect absorber with that gap, the film's efficiency would be 21.1%.", "The shift exceeds the gap that it corrects, so the strength of the absorption near the edge is uncertain. In a magnet one shift for all transitions is crude, and those within an ion's own shell, which colour many such crystals, are missing. r²SCAN+rVV10 misplaces the f levels of Eu, so the transitions from or to them are unreliable.", "The remaining notes are on the crystal's structure and ground state.", "The crystal lies 7 meV per atom above another structure of this formula, a measured one (COD 1537039) in space group Fddd.", "The magnetic order is undecided, since the lowest states are too close to rank with confidence."], "on_the_method": {"known_error": "Our tests don't cover a spectrum that fails its checks."}}, "run_times": {"this_property": ["HSE06 single point with band energies (28 atoms, 12 k-points, bands at 4 k-points, spin-polarised): 2.8 min on 32 vCPUs (AMD EPYC).", "r²SCAN+rVV10 single point with independent-particle optics, 2 runs (28 atoms, 128 k-points, spin-polarised): 2.5 min (1 k-point for the optics, 83 empty bands) and 2.2 h (179 empty bands) on 16 vCPUs (AMD EPYC).", "Together these used 37 vCPU-hours."]}}